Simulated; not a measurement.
{"formula": "Sr3Ni6As4P2", "space_group": "Immm", "property": "band gap", "method": {"name": "HSE06, without phonons or spin–orbit coupling", "program": "dft", "known_error": "In our tests HSE06 closed several narrow gaps, of up to 0.3 eV, and an optical one of 0.75 eV. A zero can also be false where the real crystal has a lower symmetry."}, "values": {"band_gap_eV": 0.0}, "structure": {"cell": {"a": 4.011, "b": 10.703, "c": 12.126}, "sites": [["Sr", "2a", 0, 0, 0], ["Sr", "4i", 0, 0, 0.3181], ["Ni", "4h", 0, 0.2162, 0.5], ["Ni", "8l", 0, 0.2668, 0.1452], ["As", "8l", 0, 0.3405, 0.3336], ["P", "4g", 0, 0.3864, 0]], "relaxed_in": "r²SCAN", "starting_structure": "a calculated one, made by putting other elements into a structure from the Materials Project or the Crystallography Open Database and relaxing it with the learned potential PET-OMat"}, "ground_state": {"method": "r²SCAN", "program": "dft", "energy_above_hull_meV_per_atom": 37, "band_gap_eV": 0.0, "magnetic_order": "none"}, "run_times": {"this_property": ["HSE06 single point with band energies (15 atoms, 81 k-points, bands at 11 k-points): 40 s on 16 vCPUs (Intel Xeon 6975P-C)."]}}